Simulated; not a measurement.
{"property": "core-level binding energies and their shifts (XPS)", "surface": "bare zinc-blende ZnS(110)", "species": "The face's own top atoms, with nothing added.", "structure_from": "r²SCAN+rVV10 in our DFT code relaxed it.", "series": ["Core levels of the bare (110) faces of zinc-blende semiconductors, changing the compound"], "slab": "The slab was cut from the bulk crystal, with 5 atomic layers and a bare, relaxed back. The lowest 2 are held. Here its cell has 30 Zn and 30 S in all, on 1.22 nm².", "definition": "A binding energy is the energy that takes one electron out of that atom's core shell, with the other electrons relaxed and the nuclei held, as in the main line of an X-ray photoelectron spectrum (XPS). It counts from the clean face's vacuum level, with the substrate's own lines held where they are on the clean face, as spectra are aligned in practice. A measured spectrum counts from the sample's Fermi level, and so lies several eV lower, so it's the distances between the lines here, the substrate's included, that compare with one. A shift is this line less the other, so that a positive one is a higher binding energy. Its initial-state part is the change in the depth of the shell's Kohn–Sham level without a hole, and its final-state part is the rest, which is negative where the hole is better screened. Satellites, multiplets and vibrations are left out.", "method": "Plane-wave PAW DFT in VASP 6.6.1, in r²SCAN, HSE06 and PBEsol, all on that one structure, with a cutoff of 450 eV, real-space projectors, Gaussian smearing of 0.05 eV, a shifted 2×2 mesh, and the Coulomb kernel cut off across the vacuum. The PAW files are Zn and S_GW. Each energy is the difference of two self-consistent total energies, with and without the hole (ΔSCF). The hole is spherical and has no spin, and the rest of the core is frozen. The runs have no spin. The electron leaves the slab. Our own classical correction turns the thin slab, with a hole in every cell, into a thick solid with one hole. It treats the hole as a charge in a layered dielectric (after Komsa and Pasquarello, Phys. Rev. Lett. 110, 095505, 2013), whose permittivity is the slab's own answer to a field in r²SCAN. With a hole the bands' fillings are held, with few or no empty bands, so VASP's warnings of too few bands and of their order are expected. The energy is minimised until a step gains under 3 meV, or for at most 16 steps (twice, if those still gain over 30), in PBEsol from the ground state's orbitals, and then in each other functional from the last one's. That aims at the state which grows out of the ground state, though where the hole pulls an empty level down, electrons can drift into it. HSE06 took one point of that mesh, plus r²SCAN's change from there to the whole mesh. Charges are Bader's, from critic2, and count the hole's own. They're only a rough guide to a shift, since a hole makes its atom's basin swell, and the border between two atoms of one element moves easily. A bond here is a distance within about 0.4 Å of the sum of two covalent radii.", "scale": "The calculation gives only differences, so each functional is made to match one measured line of each element, which no shift depends on: S 2p3/2 at 170.2 eV in H2S gas (as given by Jolly, 1980); Zn 2p3/2 at 1021.8 eV from the Fermi level in zinc (as given by the X-Ray Data Booklet), with HSE06 made to match r²SCAN on ZnMe2 gas instead. ", "known_errors": "Our lab check was on bare and ended faces of Si, Ge, diamond and SiC, small organic molecules on Si and Ge, and bare III–V faces. r²SCAN missed 31 measured shifts between two lines of one element in one sample by 0.12 eV on average, or 25% of their mean size (HSE06 by 0.12 eV and PBEsol by 0.14 eV), and by 0.6 at most, and had the right sign in 24 of the 25 of 0.2 eV or more. It missed 6 distances between lines of unlike elements by 0.17 eV on average, or 0.06% (HSE06 by 0.16 eV and PBEsol by 0.24 eV), and by 0.3 at most. In a change of those from one species or surface to another it missed by 0.23 eV, or 25% of the changes' mean size. That met our own marks. It had no case like this one, with such a species on this sort of substrate, so these values' errors may be larger. The scale of Zn is set in a metallic crystal, and carries over to other materials less well. On such scales r²SCAN's binding energies of gases were off from measurements by -0.1 to +0.1 eV for Sn, -1.2 to -0.3 eV for Ti, -1.1 to -0.3 eV for Cr, +0.3 to +0.4 eV for Fe and +0.2 to +0.9 eV for Co (at most 0.3%), and no other element was tested. A distance between such a line and another element's has that error too, and shifts between like compounds should be surer. On the molecules by which we chose the PAW files, r²SCAN's shifts differed on average from those of all-electron PySCF, whose whole core relaxes, by 0.29 eV for S (6%; 6 molecules; 0.05 eV in the final-state part alone) and 0.14 eV for Zn (6%; 3 molecules; 0.29 eV in the final-state part alone). In tests on a few insulators and semiconductors, a line moved by 0.03 eV on average and 0.16 at most with the holes twice as far apart, at the same coverage (21 holes, in PBEsol); by 0.03 eV on average and 0.10 at most with a thicker slab (9 holes, in PBEsol); by 0.01 eV on average and 0.08 at most with a finer k-mesh (15 holes, in PBEsol); by 0.03 eV on average and 0.13 at most with a cutoff of 600 eV and exact projectors (9 holes, in r²SCAN). Between our thin slabs of one compound, the distance of the substrate's own lines from each other varies by up to about 0.4 eV (0.7 in SrTiO₃). A line also depends on its structure: bonds 0.02 Å shorter moved one molecule's Hf 4f by 0.22 eV.", "substrate": {"about": "Its own lines are of a hole on one atom near the clean slab's middle, which is only 4 Å under its outermost atoms, moved by their initial-state shifts to the mean of that element's atoms there.", "binding_energy_eV": {"Zn 2p3/2": {"r²SCAN": 1027.33, "HSE06": 1027.37, "PBEsol": 1027.2}, "S 2p3/2": {"r²SCAN": 167.08, "HSE06": 167.06, "PBEsol": 167.17}}, "electronic_permittivity_in_the_slab's_middle_in_r²SCAN": 5.4}, "lines": [{"line": "S 2p3/2", "atom": "S1", "which_is": "S bonded to 3 Zn", "atoms_like_it_with_itself": 6, "bond_lengths_ang": {"Zn": [2.25, 2.25, 2.31]}, "height_over_the_clean_face's_outermost_heavy_atom_ang": 0.0, "binding_energy_eV": {"r²SCAN": 166.89, "HSE06": 166.85, "PBEsol": 167.0}, "shifts": [{"from": "the substrate's own line", "eV": {"r²SCAN": -0.2, "HSE06": -0.21, "PBEsol": -0.17}, "initial-state_part_in_r²SCAN_eV": -0.43, "final-state_part_in_r²SCAN_eV": 0.23}], "in_r²SCAN": {"bader_charge_without_and_with_the_hole_e": [-0.89, -0.54], "correction_for_the_hole's_images_already_included_eV": 2.25}}, {"line": "Zn 2p3/2", "atom": "Zn2", "which_is": "Zn bonded to 3 S", "atoms_like_it_with_itself": 6, "bond_lengths_ang": {"S": [2.25, 2.25, 2.27]}, "height_over_the_clean_face's_outermost_heavy_atom_ang": -0.5, "binding_energy_eV": {"r²SCAN": 1027.67, "HSE06": 1027.72, "PBEsol": 1027.54}, "shifts": [{"from": "the substrate's own line", "eV": {"r²SCAN": 0.34, "HSE06": 0.35, "PBEsol": 0.34}, "initial-state_part_in_r²SCAN_eV": 0.1, "final-state_part_in_r²SCAN_eV": 0.24}], "in_r²SCAN": {"bader_charge_without_and_with_the_hole_e": [0.9, 1.38], "correction_for_the_hole's_images_already_included_eV": 2.23}}, {"line": "Zn 2p3/2", "atom": "Zn3", "which_is": "Zn bonded to 4 S", "atoms_like_it_with_itself": 6, "bond_lengths_ang": {"S": [2.31, 2.33, 2.33, 2.36]}, "height_over_the_clean_face's_outermost_heavy_atom_ang": -2.0, "binding_energy_eV": {"r²SCAN": 1027.29, "HSE06": 1027.33, "PBEsol": 1027.18}, "shifts": [{"from": "the substrate's own line", "eV": {"r²SCAN": -0.04, "HSE06": -0.04, "PBEsol": -0.02}, "initial-state_part_in_r²SCAN_eV": -0.11, "final-state_part_in_r²SCAN_eV": 0.07}], "in_r²SCAN": {"bader_charge_without_and_with_the_hole_e": [0.93, 1.42], "correction_for_the_hole's_images_already_included_eV": 2.15}}], "agreement_of_the_functionals": {"shifts_whose_sign_they_agree_on": 2, "shifts_whose_sign_they_disagree_on": 0, "other_shifts_within_0.1_eV_of_zero_in_one_or_more": 1, "their_mean_span": "0.02 eV, or 13% of the shifts' mean size"}, "structure": {"about": "In Å, with z along the outward normal. The atoms with lines are numbered, and the slab's nearest atoms follow.", "cell_ang": [[11.391, 0.0, 0.0], [0.0, 10.739, 0.0], [0.0, 0.0, 18.0]], "atoms": ["S1 0.00 0.00 0.00", "Zn2 -1.90 -4.30 -0.55", "Zn3 -3.80 -1.23 -1.96", "Zn -1.90 1.07 -0.55", "Zn 1.90 1.07 -0.55", "S -3.80 -5.37 0.00", "S 0.00 -5.37 0.00", "S -1.90 -2.58 -2.04", "Zn 0.00 -1.23 -1.96", "S -3.80 0.00 0.00", "S -5.69 -2.58 -2.04", "S -3.79 0.07 -3.93", "Zn -5.69 1.07 -0.55", "Zn -3.80 -6.60 -1.95", "Zn 0.00 -6.59 -1.96", "Zn -1.90 -3.93 -3.93"]}, "run_times": ["the ground state of a slab in VASP, in PBEsol and then r²SCAN, with its answer to a field (60 atoms): 326 s on 16 vCPUs (AMD EPYC).", "the ground state of a slab in VASP, in PBEsol and then r²SCAN and then HSE06 (60 atoms): 2,168 s on 16 vCPUs (AMD EPYC).", "a core hole of a slab in VASP, in PBEsol and then r²SCAN, 5 runs (60 atoms): 196 to 296 s each on 16 vCPUs (AMD EPYC, Intel Xeon).", "a core hole of a slab in VASP, in PBEsol and then r²SCAN and then HSE06, 5 runs (60 atoms): 555 to 815 s each on 16 vCPUs (AMD EPYC, Intel Xeon)."]}